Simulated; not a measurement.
{"formula": "LiCd2GaO4", "space_group": "I-4", "property": "effective masses", "method": {"name": "r²SCAN without spin–orbit coupling or phonons, as the bare bands' conductivity masses, averaged over each edge's carriers at 300 K", "program": "The DFT code and BoltzTraP2 26.3.1", "known_error": "In our tests against HSE06 with spin–orbit coupling, r²SCAN's mean masses were 8% off for the electrons of 12 semiconductors and 13% off for the holes of nine, which were mostly too light."}, "notes": ["A carrier's mass is the harmonic mean over directions.", "The distance to the next band is the least at one k-point, among the states within 0.1 eV of the edge.", "The remaining notes are on the crystal's structure and ground state.", "The gap of an oxide of Zn, Cd, In or tetravalent Sn in r²SCAN is often half the real one."], "values": {"electron_mass_mₑ": 0.29, "electron_masses_by_direction_mₑ": {"in the ab plane": 0.28, "along c": 0.29}, "electron_density_of_states_mass_mₑ": 0.28, "effective_density_of_conduction_states_at_300_K_per_cm3": 3.7e+18, "conduction_bottom_at": "Γ", "distance_to_the_next_conduction_band_eV": 4.27, "hole_mass_mₑ": 2.2, "hole_masses_by_direction_mₑ": {"in the ab plane": 2.4, "along c": 1.8}, "hole_density_of_states_mass_mₑ": 2.7, "effective_density_of_valence_states_at_300_K_per_cm3": 1.1e+20, "valence_top_at": "Γ", "distance_to_the_next_valence_band_eV": 0.04}, "structure": {"cell": {"a": 4.797, "c": 9.195}, "sites": [["Li", "2a", 0, 0, 0], ["Cd", "2b", 0, 0, 0.5], ["Cd", "2c", 0, 0.5, 0.25], ["Ga", "2d", 0, 0.5, 0.75], ["O", "8g", 0.201, 0.2618, 0.8697]], "relaxed_in": "r²SCAN", "starting_structure": "a calculated one from the Alexandria database"}, "ground_state": {"method": "r²SCAN", "program": "dft", "energy_above_hull_meV_per_atom": 64, "magnetic_order": "none"}, "run_times": {"this_property": ["r²SCAN single point with band energies, 2 runs (8 atoms, 5×5×5 k-mesh): 19 s (bands at 87 k-points) and 20 s (bands at 260 k-points) on 4 vCPUs (Intel Xeon).", "r²SCAN single point with band energies, 3 runs (8 atoms, 5×5×5 k-mesh): from 6 s to 8 s (both of those: bands at 320 k-points) on 16 vCPUs (Intel Xeon), summing to 22 s.", "BoltzTraP2, band interpolation and Boltzmann transport (8 atoms, 4 bands, 609 irreducible k-points): 11 s on 4 vCPUs (AMD EPYC).", "Together these used 9.2 vCPU-minutes."]}}